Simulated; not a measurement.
{"subject": "ZnSe with In on 3.12% of the Zn sites (6.9×10²⁰ cm⁻³)", "series": ["Dopants on 3.12% of the Zn sites of ZnSe (6.9×10²⁰ cm⁻³)", "In on Zn in ZnSe"], "host": {"name": "ZnSe", "space_group": "F-43m", "conventional_vectors_ang": {"a": [5.667, 0.0, 0.0], "b": [0.0, 5.667, 0.0], "c": [0.0, 0.0, 5.667]}, "about": "Its lattice was relaxed beforehand in our DFT code, with r²SCAN.", "conduction_edge_at": "Γ", "valence_edge_at": "Γ"}, "cell": {"about": "One neutral dopant in a periodic cell with the undoped lattice, so the dopants form an ordered array, all of them substitutional, with no pairs, clusters or compensating defects. It doesn't show whether so much can be dissolved, or how much of it would be active in a real sample. In particular, one neutral dopant can't form a negative DX centre by taking another's electron.", "formula": "Zn31Se32In", "nearest_dopants_apart_ang": 11.3, "vectors_ang": [[11.333, 0.0, 0.0], [0.0, 11.333, 0.0], [0.0, 0.0, 11.333]]}, "structure": {"method": "r²SCAN in VASP 6.6.1 (our patched build), on a k-mesh of 3×3×3, through Γ, with our own optimiser. PBEsol first relaxed 6 starts with no symmetry in a cell of 64 atoms: the dopant on its site, with its neighbours moved out or in, with a bond broken in either of two ways, and shaken. r²SCAN then relaxed the lowest few there, each with the symmetry that it nearly had, and the best once more with no symmetry and a bond stretched. A form with less symmetry is taken only if it's lower by about 0.03 eV. In r²SCAN, a dopant whose valence differs from the replaced atom's began with a moment, and unless one is given lost it, or was lower without it. A hybrid's own relaxation, which wasn't run, might trap a carrier that this leaves free. On a k-mesh of 6×6×6, shifted off Γ, the best form's forces were large, so it was relaxed again there.", "site": "Zn site, beside 4 Se", "point_group": "-43m", "keeps_the_site's_symmetry": true, "dopant's_move_ang": 0.0, "bonds_ang": ["Se 2.689", "Se 2.689", "Se 2.689", "Se 2.689"], "moment_bohr_magnetons": 0.68, "the_replaced_atom's_bonds_ang": ["Se 2.454", "Se 2.454", "Se 2.454", "Se 2.454"], "atoms_near_the_dopant_ang": ["In 0.000 0.000 0.000", "Se -1.552 1.552 -1.552", "Se -1.552 -1.552 1.552", "Se 1.552 1.552 1.552", "Se 1.552 -1.552 -1.552", "Zn -0.008 2.881 2.881", "Zn 0.008 2.881 -2.881", "Zn 0.008 -2.881 2.881", "Zn -0.008 -2.881 -2.881", "Zn 2.881 -0.008 2.881", "Zn 2.881 0.008 -2.881", "Zn 2.881 2.881 -0.008", "Zn 2.881 -2.881 0.008", "Zn -2.881 0.008 2.881", "Zn -2.881 -0.008 -2.881", "Zn -2.881 2.881 0.008", "Zn -2.881 -2.881 -0.008"]}, "lattice_strain": {"method": "r²SCAN in VASP 6.6.1 (our patched build): the doped cell's stress, less the undoped cell's and corrected for the plane waves' cutoff and the forces left on its atoms, over the host's stiffness. This is the strain that would free the cell, to first order, averaged over the dopant's orientations. It includes the free carriers' own effect. The bands below are at the undoped lattice, and the gap's further change is the undoped host's under this strain, in r²SCAN.", "known_error": "Against measured lattices, for 17 dopants in Si, Ge, diamond, GaAs, GaSb and two oxides, the median error in the strain over the dopants' density was 0.25 Å³, or 9%, with every sign right, which passed our check. In those oxides, Nb's in SrTiO₃ was 1% too large, and Sn's in In₂O₃ 37% too small. It has no layered host.", "mean_linear_strain_percent": 0.487, "linear_strain_over_the_dopants'_density_ang3": 7.08, "gap's_further_change_eV": -0.063}, "bands": {"method": "Each method is a self-consistent run in VASP 6.6.1 (our patched build) on the structure above, with a Gaussian smearing of 0.08 eV and no spin–orbit coupling. Our own script unfolds its orbitals by projecting them on the host's Bloch states. A doped cell's band edge is where most of the weight of the host's edge state has gone, so the dopant's own states may lie in the gap beyond it. Where the dopant splits degenerate states, an edge or valley is the mean of those that fold onto one k-point of the cell. Changes are from the same cell with no dopant, and an edge's own shift is against the mean potential at the cores of the host's atoms beyond the dopant's neighbours. A share on an atom is that of the weight within all the atoms' spheres. Carriers count as free where over half of their orbital (or 35%, if that gives a whole number of them) lies on the host's few states nearest the edge, or nearly all on its nearest dozen, and the edge itself holds some. Two filled orbitals that share one such state evenly count as one. The plane waves reach 430 eV, with the PAW files In_d_GW, Se_GW and Zn_GW. Levels are from the doped cell's valence edge, and their ranges are over the k-points that were run. The dopant's own are the states with over a quarter of their weight on it, within the energies that were looked at. For these levels, an edge that isn't well defined is taken as the undoped cell's, aligned by the potential at the cores, or, in a cell with no free carriers or partly filled band, as its lowest empty level, if that is higher.", "known_error": "Which of a dopant's carriers are bound, and its own levels, weren't checked against measurements, and one dopant in a cell can't be a mixture of charge states. Mo on 6.25% of In₂O₃'s In sites has no free electrons here in HSE06, though measured Mo-doped films have 2 to 5×10²⁰ cm⁻³. In our tests on F in ZnO and Al in Si, a cutoff of 620 eV with finer grids moved the meta-GGAs' change of gap, Fermi level and mass by at most 1%. For Al in 54 atoms of Si, a finer k-mesh moved HSE06's by 3%, 1% and under 1%. The array's shape matters. For 147 dopants in two shapes of cell, scaled to one concentration, r²SCAN's change of gap differed by a median of 0.012 eV (28% of it), and for one in ten by over 0.04 eV, or more than its own size.", "r²SCAN, a meta-GGA": {"k_mesh": "6×6×6, shifted off Γ", "spin": "It was started with a moment, and the array's moments are all parallel. An edge's level is the two spins' mean.", "outcome": "The dopant mixes so strongly with the host's conduction band that its electrons are neither clearly free nor clearly bound, so they are given no number, Fermi level or mass.", "moment_bohr_magnetons": {"cell": 0.68, "in_the_dopant's_sphere": 0.21, "in_its_neighbours'": 0.25}, "undoped_gap_eV": 1.851, "conduction_edge": {"note": "It isn't well defined, since the dopant spreads its weight over levels that lie well apart.", "split_in_the_majority_spin_between": [{"shift_eV": -0.187, "weight_percent": 85}, {"shift_eV": 0.523, "weight_percent": 14}]}, "valence_edge": {"shift_eV": -0.011, "weight_kept_percent": 99, "on_the_dopant_percent": 0.4, "minority_spin_over_majority_eV": 0.008}, "dopant's_own_levels": [{"shell": "s", "lies": "in the conduction band", "spin": "majority", "mean_eV": 2.31, "range_eV": [2.11, 2.38], "filled_percent": 82, "on_the_dopant_percent": 39}, {"shell": "s", "lies": "in the conduction band", "spin": "minority", "mean_eV": 2.63, "range_eV": [2.53, 2.69], "filled_percent": 0, "on_the_dopant_percent": 40}], "energies_looked_at_eV": [-1.2, 4.3]}, "TASK, a meta-GGA made for band gaps": {"k_mesh": "6×6×6, shifted off Γ", "spin": "It was started with a moment, and the array's moments are all parallel. An edge's level is the two spins' mean.", "outcome": "The dopant mixes so strongly with the host's conduction band that its electrons are neither clearly free nor clearly bound, so they are given no number, Fermi level or mass.", "moment_bohr_magnetons": {"cell": 0.99, "in_the_dopant's_sphere": 0.19, "in_its_neighbours'": 0.32}, "undoped_gap_eV": 2.813, "conduction_edge": {"note": "It isn't well defined, since the dopant spreads its weight over levels that lie well apart.", "split_in_the_majority_spin_between": [{"shift_eV": -0.546, "weight_percent": 44}, {"shift_eV": 0.219, "weight_percent": 54}]}, "valence_edge": {"shift_eV": -0.005, "weight_kept_percent": 99, "on_the_dopant_percent": 0.4, "minority_spin_over_majority_eV": 0.013}, "gap_between_the_cell's_filled_and_empty_bands_at_the_k_points_run_eV": 0.087, "impurity_bands_in_the_gap": [{"spin": "majority", "mean_eV": 2.57, "range_eV": [2.27, 2.63], "filled_percent": 100, "on_the_dopant_percent": 33, "on_its_neighbours_percent": 51, "can_hold_electrons": 1}], "dopant's_own_levels": [{"shell": "s", "lies": "in the gap", "spin": "majority", "mean_eV": 2.57, "range_eV": [2.35, 2.63], "filled_percent": 100, "on_the_dopant_percent": 33}, {"shell": "s", "lies": "in the conduction band", "spin": "minority", "mean_eV": 3.42, "range_eV": [3.28, 3.57], "filled_percent": 0, "on_the_dopant_percent": 40}], "energies_looked_at_eV": [-1.2, 5.1]}, "LAK, a meta-GGA made for gaps and bonding": {"k_mesh": "6×6×6, shifted off Γ", "spin": "It was started with a moment, and the array's moments are all parallel. An edge's level is the two spins' mean.", "outcome": "The dopant mixes so strongly with the host's conduction band that its electrons are neither clearly free nor clearly bound, so they are given no number, Fermi level or mass.", "moment_bohr_magnetons": {"cell": 0.93, "in_the_dopant's_sphere": 0.24, "in_its_neighbours'": 0.35}, "undoped_gap_eV": 2.323, "conduction_edge": {"note": "It isn't well defined, since the dopant spreads its weight over levels that lie well apart.", "split_in_the_majority_spin_between": [{"shift_eV": -0.316, "weight_percent": 66}, {"shift_eV": 0.343, "weight_percent": 33}]}, "valence_edge": {"shift_eV": -0.004, "weight_kept_percent": 99, "on_the_dopant_percent": 0.4, "minority_spin_over_majority_eV": 0.012}, "gap_between_the_cell's_filled_and_empty_bands_at_the_k_points_run_eV": -0.225, "dopant's_own_levels": [{"shell": "s", "lies": "in the conduction band", "spin": "majority", "mean_eV": 2.43, "range_eV": [2.12, 2.49], "filled_percent": 96, "on_the_dopant_percent": 38}, {"shell": "s", "lies": "in the conduction band", "spin": "minority", "mean_eV": 3.14, "range_eV": [3.01, 3.22], "filled_percent": 0, "on_the_dopant_percent": 37}], "energies_looked_at_eV": [-1.1, 4.5], "notes": ["The cell's own gap is negative, as its filled and empty bands overlap."]}, "no_result": {"HSE06": "It wasn't run in this cell."}}, "run_times": ["PBEsol relaxation of a doped cell in VASP, 6 runs (64 atoms): 461 to 1,013 s each on 8 vCPUs (AMD EPYC).", "r²SCAN relaxation of a doped cell in VASP, 4 runs (64 atoms): 1,705 to 9,782 s each on 32 vCPUs (AMD EPYC, Intel Xeon).", "r²SCAN stress of the doped cell in VASP, 2 runs (64 atoms): 1,887 to 3,033 s each on 32 vCPUs (AMD EPYC).", "r²SCAN stress of the undoped cell in VASP (64 atoms): 1,134 s on 32 vCPUs (AMD EPYC).", "r²SCAN bands of the doped cell in VASP (64 atoms): 1,024 s on 32 vCPUs (AMD EPYC).", "r²SCAN bands of the undoped cell in VASP (64 atoms): 854 s on 32 vCPUs (AMD EPYC).", "TASK bands of the doped cell in VASP (64 atoms): 2,258 s on 32 vCPUs (AMD EPYC).", "TASK bands of the undoped cell in VASP (64 atoms): 1,300 s on 32 vCPUs (AMD EPYC).", "LAK bands of the doped cell in VASP (64 atoms): 1,399 s on 32 vCPUs (AMD EPYC).", "LAK bands of the undoped cell in VASP (64 atoms): 699 s on 32 vCPUs (AMD EPYC)."]}